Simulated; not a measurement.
{"formula": "La2Si2O7", "space_group": "C2/m", "property": "relaxed structure and formation energy", "method": {"name": "r²SCAN", "program": "dft", "known_error": "On oxides and halides in our tests, it missed measured formation enthalpies by 0.07 eV per atom and volumes by 1% on average. Its competing phases and elements may have used one too. Put on one zero, their energies agreed within 0.13 meV per atom in nine of ten, but about one magnetic run in fifty ended in another state."}, "notes": ["A learned potential took the relaxation's first steps, and DFT finished it. No distortion of lower symmetry was looked for, except any that an order of spins or orbitals brings, so the crystal may be unstable against one.", "The hull is built from a list of measured and predicted phases of these elements, in the same method. Most of those were relaxed by a learned potential and then loosely by DFT, which in a few left the potential's cell as it was.", "A label such as O1 counts that element's sites, in the structure's order.", "The formation energy is relative to double hcp La, diamond Si and O₂ molecules.", "The gap in r²SCAN is typically 20 to 30% too narrow, by our tests."], "caution": "Some of these results are doubtful; see the notes after them.", "structure": {"cell": {"a": 7.269, "b": 9.497, "c": 4.771, "beta": 100.81}, "sites": [["La", "4g", 0, 0.3029, 0], ["Si", "4i", 0.2116, 0, 0.4194], ["O", "2c", 0, 0, 0.5], ["O", "4i", 0.3647, 0, 0.7146], ["O", "8j", 0.2344, 0.1415, 0.2347]], "relaxed_in": "r²SCAN", "before_relaxation": {"source": "a calculated one from the Alexandria database", "space_group": "C2/m", "cell": {"a": 7.291, "b": 9.548, "c": 4.824, "beta": 101.07}, "sites": [["La", "4g", 0, 0.3044, 0], ["Si", "4i", 0.2113, 0, 0.4173], ["O", "2c", 0, 0, 0.5], ["O", "4i", 0.3664, 0, 0.7128], ["O", "8j", 0.233, 0.1421, 0.2316]]}}, "values": {"formation_energy_eV_per_atom": -3.428, "energy_above_hull_meV_per_atom": 62, "cohesive_energy_eV_per_atom": 6.8, "band_gap_eV": 5.09, "gap_is_direct": false, "least_direct_gap_eV": 5.15, "density_g_per_cm3": 4.58, "volume_Å3_per_atom": 14.7, "magnetic_order": "none", "dimensions_of_bonding": 3, "is_polar": false, "nearest_neighbours_Å": {"Si–O": 1.62, "La–O": 2.41}, "neighbours": {"La": "6 O (4 at 2.41 and 2 at 2.46 Å)", "Si": "4 O (1 at 1.62, 2 at 1.63 and 1 at 1.65 Å) [SiO₄ tetrahedron]", "O1": "2 Si at 1.65 Å (180° apart)", "O2": "1 Si at 1.62 Å and 2 La at 2.41 Å", "O3": "1 Si at 1.63 Å and 2 La at 2.41 and 2.46 Å"}, "shortest_distances_of_other_pairs_Å": {"Si–Si": 3.31, "La–Si": 3.66, "La–La": 3.74}, "lowest_mixture_of_other_formulas": [{"formula": "La2SiO5", "space_group": "P2_1/c", "share_of_atoms": 0.727, "formation_energy_eV_per_atom": -3.604, "structure_is_from": "the Materials Project"}, {"formula": "SiO2", "space_group": "P3_221", "share_of_atoms": 0.273, "formation_energy_eV_per_atom": -3.021, "structure_is_from": "the Materials Project"}], "energy_above_that_mixture_meV_per_atom": 16}, "measured": ["Measured on La2Si2O7 (monoclinic, P21/c): density 4.85 g/cm³.", "Measured on La2Si2O7 (P-1): volume 13.17 Å³/atom (diffraction)."], "notes_on_the_results": {"notes": ["In a separate calculation of its elastic constants at 0 K, a strain lowered the structure's energy, so it came out mechanically unstable. These values are for it undistorted.", "The crystal lies 62 meV per atom above another structure of this formula, in space group P4_1. That structure has a formation energy of −3.490 eV per atom and 13.3 Å³ per atom, and is listed with 88 atoms in its primitive cell. On its own mesh of k-points, that structure's gap is 5.4 eV in r²SCAN. The Materials Project or the COD lists a sample in that space group.", "No moments survive from a start with parallel spins.", "The band gap is indirect, from the zone-boundary point k = (0, 0, 0.5) to Γ. The least direct gap lies at Γ. Here k is in the reciprocal axes of the conventional cell."]}, "run_times": {"relaxation_and_ground_state": ["The learned potential PET-MAD, first guess at the structure, which DFT may not use (11 atoms): 11 s on 4 vCPUs (AMD EPYC).", "r²SCAN single point, 2 runs (11 atoms): 11 s (75 k-points, spin-polarised) and 15 s (250 k-points) on 4 vCPUs (AMD EPYC).", "r²SCAN relaxation (11 atoms, 75 k-points, 5 steps): 12 s on 4 vCPUs (AMD EPYC).", "r²SCAN single point with band energies (11 atoms, 75 k-points, bands at 117 k-points): 6 s on 16 vCPUs (AMD EPYC).", "r²SCAN single point with band energies (11 atoms, 75 k-points, bands at 30 k-points): 8 s on 4 vCPUs (AMD EPYC).", "Together these used 5.4 vCPU-minutes."]}}